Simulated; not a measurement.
{"formula": "LaYO3", "space_group": "P2_1/m", "property": "orbital make-up of the electronic states", "method": {"name": "r²SCAN, with Löwdin's projections of the states", "program": "our DFT code", "known_error": "In our tests on 61 crystals, our DFT code and VASP agreed within 0.05 eV on a centre and 1 point on a share nine times in ten, but another choice of orbitals often changes a share by 10 to 60% of itself, and typically moves a centre by 0.1 eV, or by 0.3 for an early metal's d and 0.7 for a metal's p."}, "notes": ["Our DFT code projects the states on free atoms' orbitals, made orthogonal by Löwdin's method, and our own script averages over energy, so counts and shares are approximate.", "A shell's centre is the mean energy of the middle 80% of its filled states, over all its element's atoms, and its marks are the means around their 10% and 90% points. Its count includes its share of the bonds, so a formally empty shell has one too.", "What a shell has below the lowest energy that is counted, as in the 2s bands of N, O and F, is left out, so its count can be short.", "Energies are from the valence-band top, and states are counted down to −12 eV. A shell may have gaps between its marks, so its centre is a mean and needn't be a level. Weight in a distant band can pull a mark far out, and the centre too.", "The shares of the highest filled and the lowest empty state are means over any states that are degenerate with them. Those within 0.3 eV can differ, since a flatter band nearby can outweigh that state.", "The d shells of La and Y are wide enough to take in part of the neighbours' states, so their weight in the filled states can be too high.", "The f shell of La is empty in the free atom, so its count is mixed in from other states, and its weight in the filled states depends much on the projection.", "The remaining notes are on the crystal's structure and ground state.", "The gap in r²SCAN is typically 20 to 30% too narrow, by our tests."], "caution": "Some of these results are doubtful; see the notes after them.", "structure": {"cell": {"a": 5.818, "b": 3.965, "c": 8.258, "beta": 100.87}, "sites": [["La", "2e", 0.2248, 0.25, 0.3928], ["Y", "2e", 0.3946, 0.25, 0.833], ["O", "2e", 0.0651, 0.25, 0.6587], ["O", "2e", 0.4341, 0.25, 0.1156], ["O", "2e", 0.5532, 0.25, 0.6183]], "relaxed_in": "r²SCAN", "starting_structure": "a calculated one from the Alexandria database"}, "values": {"filled_shells": {"La 5d": {"electrons_per_atom": 1.1, "centre_eV": -1.8, "lower_mark_eV": -2.5, "upper_mark_eV": -0.9}, "La 4f": {"electrons_per_atom": 0.2, "centre_eV": -0.9, "lower_mark_eV": -2.0, "upper_mark_eV": -0.2}, "Y 4d": {"electrons_per_atom": 1.2, "centre_eV": -1.81, "lower_mark_eV": -2.5, "upper_mark_eV": -0.8}, "O 2p": {"electrons_per_atom": 4.8, "centre_eV": -1.33, "lower_mark_eV": -2.3, "upper_mark_eV": -0.4}}, "shares_within_0.3_eV_of_the_valence_band_top_percent": {"O 2p": 90, "La 4f": 2, "La 5d": 2, "Y 4d": 1, "the rest": 4}, "shares_within_0.3_eV_of_the_conduction_band_bottom_percent": {"Y 4d": 12, "La 5d": 8, "O 2p": 6, "La 4f": 2, "the rest": 72}, "shares_of_the_highest_filled_state_percent": {"O 2p": 93, "La 4f": 2, "La 5d": 1, "Y 4d": 1, "the rest": 4}, "shares_of_the_lowest_empty_state_percent": {"Y 4d": 11, "La 5d": 7, "O 2p": 4, "La 4f": 2, "the rest": 76}}, "ground_state": {"method": "r²SCAN", "program": "our DFT code", "energy_above_hull_meV_per_atom": 97, "magnetic_order": "none"}, "notes_on_the_results": {"notes": ["The rest of the states lies in shells that aren't named, such as most elements' outer s, or in no orbital, as between the atoms. At the conduction-band bottom it is so large that the named shells are a poor description. Most metals' empty p shells aren't projected on, so their neighbours' counts and shares take in part of that weight.", "The remaining notes are on the crystal's structure and ground state.", "Another structure of this formula, one from the Materials Project in space group Pnma, lies 81 meV per atom below the crystal."]}, "run_times": {"this_property": ["Our DFT code, r²SCAN single point with density of states (10 atoms, 105 k-points, 980-point k-mesh for the density of states): 16 s on 16 vCPUs (AMD EPYC)."]}}